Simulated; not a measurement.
{"formula": "RbTl2NpF8", "space_group": "I-4m2", "property": "band gap", "method": {"name": "HSE06, without phonons or spin–orbit coupling", "program": "dft", "known_error": "We have no test on such magnets, and in our tests on four magnetic dioxides of actinides HSE06 missed the measured gap by 0.3 eV on average."}, "notes": ["The least direct gap is taken within one spin.", "HSE06's band edges were sought on its k-mesh, at points where the ground state's bands lie at or near their edges, and where its own levels pointed to a narrower gap. So a place that symmetry doesn't fix is usually taken from those bands, and is only rough.", "Spin–orbit coupling, which is left out, splits a partly filled f shell, and may change this gap markedly.", "Coordinates of k are in the reciprocal axes of the conventional cell.", "The remaining notes are on the crystal's structure and ground state.", "A partly filled 5f shell has several states in r²SCAN, and a calculation can end in one that is up to 0.1 eV per atom above the lowest, with another gap and another ranking of the magnetic orders.", "The ground state's moments on neptunium are the spins alone, without the orbital moments that spin–orbit coupling brings. The real moments on neptunium, and their order, may be quite different, or they may vanish.", "r²SCAN puts the filled 5f levels of neptunium too high and the empty ones too low, so the real gap may be much wider than r²SCAN's, as it was by 1.5 to 2 eV in our tests of three dioxides.", "r²SCAN can choose the wrong magnetic order, or give one to a crystal that really has none."], "caution": "The crystal's structure or ground state is in some doubt; see the notes after the results.", "structure": {"cell": {"a": 6.112, "c": 12.174}, "sites": [["Rb", "2a", 0, 0, 0], ["Tl", "2b", 0, 0, 0.5], ["Tl", "2c", 0, 0.5, 0.25], ["Np", "2d", 0, 0.5, 0.75], ["F", "16j", 0.2066, 0.2926, 0.6455]], "relaxed_in": "r²SCAN", "starting_structure": "a calculated one from the Alexandria database"}, "values": {"band_gap_eV": 2.26, "gap_type": "indirect", "valence_top_at": "near k = (0.5, 0, 0)", "conduction_bottom_at": "zone-boundary point k = (0, 0, 1)", "least_direct_gap_eV": 2.3, "least_direct_gap_at": "near k = (0.5, 0.25, 0.5)", "band_gap_with_spin_orbit_eV": null}, "ground_state": {"method": "r²SCAN", "program": "dft", "energy_above_hull_meV_per_atom": 40, "band_gap_eV": 0.64, "band_gap_with_spin_orbit_eV": 0.62, "magnetic_order": "ferromagnetic", "kind_of_order_is_decided_in_this_method": false}, "notes_on_the_results": {"notes": ["Both edges belong to the majority spin.", "HSE06 with spin–orbit coupling isn't set up here for magnets. The change that the coupling makes in r²SCAN would leave a gap of 2.23 eV, but what it does to this partly filled shell there needn't hold in HSE06.", "The remaining notes are on the crystal's structure and ground state.", "The magnetic order is undecided, since the lowest states are too close to rank with confidence.", "A distortion to a lower symmetry strains the crystal by up to 0.2%, which is averaged out in the structure that is given."]}, "run_times": {"this_property": ["HSE06 single point with band energies, 3 runs (12 atoms, 32 k-points, spin-polarised): from 2.4 min to 3.9 min (both of those: bands at 5 k-points) on 16 vCPUs, summing to 9.0 min.", "PBEsol+U single point, 2 runs (12 atoms, 16 k-points, spin-polarised): 18 to 21 s each on 4 vCPUs (Intel Xeon).", "PBEsol+U search for the lowest filling of the orbitals (12 atoms, 16 k-points, spin-polarised, light settings): 49 s on 4 vCPUs (Intel Xeon).", "Together these used 2.5 vCPU-hours."]}}